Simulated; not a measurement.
{"formula": "CoGa2Se4", "space_group": "I-4", "property": "magnetic ordering temperature, exchange couplings and magnons", "method": {"name": "r²SCAN fit to collinear orders' energies, with a classical Monte Carlo", "program": "The DFT code and UppASD 6.0.2", "known_error": "On insulators in our tests, it came within a quarter of the measured ordering temperature for 8 of 17, and was mostly too high."}, "notes": ["These values belong to the calculated collinear order, which may well not be the real one, and another order would have others.", "The couplings are from the energies of collinear orders, with the relaxed crystal held. 12 runs were made, in cells of up to 28 atoms. The k-meshes have 16 to 36 points.", "The Curie–Weiss temperature is much rougher than an ordering temperature, and can have the wrong sign where couplings compete.", "A coupling's neighbours are the number of such pairs that an atom of its first site has, on average.", "With the same couplings, quantum spins S would have mean-field and Curie–Weiss temperatures (S + 1)/S times as large as these classical ones.", "The remaining notes are on the crystal's structure and ground state.", "r²SCAN can choose the wrong magnetic order, or give one to a crystal that really has none."], "caution": "Some of these results are doubtful; see the notes after them.", "structure": {"cell": {"a": 5.534, "c": 10.927}, "sites": [["Co", "2a", 0, 0, 0], ["Ga", "2b", 0, 0, 0.5], ["Ga", "2c", 0, 0.5, 0.25], ["Se", "8g", 0.2387, 0.2596, 0.8698]], "relaxed_in": "r²SCAN", "starting_structure": "a calculated one from the Alexandria database"}, "values": {"neel_temperature_K": 19, "mean_field_temperature_K": 41, "curie_weiss_temperature_K": -65, "model_keeps_the_order": null, "magnon_bandwidth_meV": null, "mean_spins_with_what_they_induce_μB": {"Co": 3.0}, "chief_couplings": [{"pair": "Co–Co", "distance_Å": 5.53, "neighbours": 4, "spins": "half opposed", "J_meV": -0.88}, {"pair": "Co–Co", "distance_Å": 6.72, "neighbours": 8, "spins": "half opposed", "J_meV": -0.33}, {"pair": "Co–Co", "distance_Å": 7.83, "neighbours": 4, "spins": "opposed", "J_meV": -2.67}]}, "ground_state": {"method": "r²SCAN", "program": "dft", "energy_above_hull_meV_per_atom": 0, "magnetic_order": "antiferromagnetic"}, "notes_on_the_results": {"notes": ["They are fitted to E = −Σ J e·e over pairs of unit vectors, so a positive J favours parallel spins. There are 3 couplings, out to 7.8 Å, which take in those of longer bonds. The fit misses the energies by 0.67 meV per spin, where those energies span 14 meV per spin. So large a misfit could hide weak couplings that matter, so the results are rough.", "All of one atom's couplings add up to: Co +10.7 meV. In such a sum each counts as positive where it favours this order. In the model, parallel spins lie 14 meV per spin above this order, with the structure held.", "Cooled in UppASD, the model ends in a spiral or canted state, 0.03 meV per spin below this order. That gain is 0.6% of the cooled state's energy. In that state the Co–Co pairs at 6.72 Å that are parallel in this order have a mean cosine of +0.17, and the Co–Co pairs at 6.72 Å that are opposed in this order have a mean cosine of −0.30. The gain is under twice what the fit misses its own energies by, so it doesn't show which state is really lower.", "In a classical Monte Carlo (UppASD) the cooled state orders at 19 K, against 41 K in mean field. That state isn't the collinear order that was calculated, but is nearly level with it and has no net moment either, so its temperatures are taken for the crystal's. In one direction its order has next to no stiffness, since its layers or chains are hardly coupled or since couplings cancel, and a lone layer or chain of such spins never quite orders. So the Monte Carlo's figure is only an estimate: the temperature at which the order spreads across the finite sample that was simulated, or across one of its layers. Whether and where the real crystal orders would depend on its anisotropy and on quantum fluctuations, which are left out.", "The remaining notes are on the crystal's structure and ground state.", "Without a U, the gap in r²SCAN of a compound with moments on an open d shell can be several times too narrow."]}, "run_times": {"this_property": ["r²SCAN single point, 8 runs (spin-polarised): from 14 s (14 atoms, 32 k-points) to 29 s (28 atoms, 16 k-points) on 16 vCPUs (AMD EPYC), summing to 2.6 min.", "r²SCAN single point, 4 runs (14 atoms, spin-polarised): from 17 s to 25 s (both of those: 36 k-points) on 4 vCPUs (AMD EPYC), summing to 91 s.", "UppASD, classical Heisenberg Monte Carlo temperature scan with the model's ground state and spin waves (2 spins and 16 couplings per cell, supercells of some thousands of spins): 54 s on 16 vCPUs (AMD EPYC).", "Together these used 62 vCPU-minutes."]}}